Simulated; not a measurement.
{"formula": "BiCoSbO6", "space_group": "P4_2nm", "property": "magnetic ground state among collinear orders", "method": {"name": "r²SCAN+U (U = 2.3 eV on Co)", "program": "dft", "known_error": "On oxides and halides with a U in our tests, it told rightly whether a magnet has a net moment or is an antiferromagnet in 158 of 184, missed measured ordered moments by 0.3 μB on average, and gave an order to 10 of 11 that really have none. Its competing phases and elements may have used one too. Put on one zero, their energies agreed within 0.13 meV per atom in nine of ten, but about one magnetic run in fifty ended in another state."}, "notes": ["The moments are spins alone, and a site's is that within a sphere whose radius is about 0.4 of its atom's shortest bond.", "A label such as O3 counts that element's sites, in the structure's order.", "The values with spin–orbit coupling rest on a further run, with no atom moved and the spins started along c. All the others leave it out."], "caution": "Some of these results are doubtful; see the notes after them.", "values": {"magnetic_order": "antiferromagnetic", "kind_of_order_is_decided_in_this_method": true, "net_moment_μB_per_formula_unit": 0.0, "site_moments_μB": {"Co": [2.62, -2.62], "O3": [0.03, -0.03]}, "with_spin_orbit": {"sizes_of_spin_moments_μB": {"Co": 2.62}}, "without_it_on_the_same_k_points": {"sizes_of_spin_moments_μB": {"Co": 2.62}}, "list_of_orders": [{"order": "the ground state's order (spins opposed in half of the Co–Co pairs at 4.75 Å and half at 5.85 Å)", "energy_meV_per_magnetic_atom": -4.8}, {"order": "parallel spins", "energy_meV_per_magnetic_atom": 0}, {"order": "spins opposed in all of the Co–Co pairs at 4.75 Å and half at 5.85 Å", "energy_meV_per_magnetic_atom": 0.8}, {"order": "spins opposed in none of the Co–Co pairs at 4.75 Å and half at 5.85 Å", "energy_meV_per_magnetic_atom": 1.7}]}, "structure": {"cell": {"a": 4.753, "c": 9.578}, "sites": [["Bi", "2a", 0, 0, 0], ["Co", "2a", 0, 0, 0.3316], ["Sb", "2a", 0, 0, 0.6655], ["O", "4c", 0.1871, 0.1871, 0.5051], ["O", "4c", 0.1942, 0.1942, 0.8245], ["O", "4c", 0.2027, 0.2027, 0.1675]], "relaxed_in": "r²SCAN+U (U = 2.3 eV on Co)", "starting_structure": "a calculated one from the Alexandria database"}, "ground_state": {"method": "r²SCAN+U", "program": "dft", "energy_above_hull_meV_per_atom": 55}, "notes_on_the_results": {"notes": ["By their coarse meshes of k-points, the list's energies can be several meV off.", "Spins are opposed in half of the Co–Co pairs at 4.75 Å and in half at 5.85 Å. The spins form (100) layers 2.4 Å apart, two up and two down.", "This is the lowest state found from eight collinear starts. The list's distances and energies, per Co, are from rougher runs with fewer k-points, on the structure relaxed from parallel spins. With the full k-points, and relaxed only where that promised a gain, this state lies 5.1 meV per Co below parallel spins. Relaxing this order promised next to no gain, so its structure is the one to which the parallel start relaxed. The list leaves out further states, from +3.5 up.", "The electrons with a U may settle in several states, and this is the lowest that a search found in this cell.", "The crystal comes out as a metal with its U, which suits insulators: a U favours moments, and an order of charges or orbitals that would open a gap can be missed."]}}